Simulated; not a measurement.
{"material": "monolayer SnSe₂ on Mo(110)", "family": "contacts to monolayer semiconductors", "design": {"channel": "SnSe2", "contact": "Mo", "face": null}, "system": "monolayer SnSe₂ on Mo(110)", "channel": "SnSe₂", "contact": "Mo", "contact_structure": "bcc", "contact_face": "(110)", "method": "One unstrained sheet on a slab of the contact, relaxed in r²SCAN+rVV10 by our DFT code, with 0.1 eV of Gaussian smearing, from a structure that the learned potential PET-MAD had chosen and relaxed. The free sheet's HSE06 band edges, with spin–orbit shifts from r²SCAN in VASP, are placed by the electrostatic potential at the sheet's innermost atoms. The values are the cells' weighted mean.", "check_against_measurements": {"summary": "Against published spectra of 18 monolayers on clean conductors (such as those of Bruix et al.), hole barriers were 0.20 eV off (root mean square, and 0.64 at worst), and the change from one channel to another 0.13 eV off, while three monolayer transistors' electron barriers (Xing et al. and Liu et al.) were 0.16 to 0.63 eV under the calculated ones. The change from one contact to another is much less sure: in those spectra it was 0.23 eV off, no better than predicting no change (0.20), and in devices, mostly of thicker flakes that were calculated as one sheet, it was 0.34 eV off against 0.42, a gain that rests on one laboratory's series, with only 5 of 14 large calculated changes measured at half their size or more. One more measured contact gave no result, as its relaxation didn't settle. A later comparison, with one spectrum each of MoSSe, WSSe, PtTe₂, phosphorene, arsenene and PbI₂ (such as that of Sakano et al.), was worse: their hole barriers were 0.38 eV off (0.73 for phosphorene), and a change of channel 0.41 eV, against 0.73 for predicting none. Beyond those, only the dichalcogenides of Mo and W, PtSe₂, InSe and GaSe were compared. The other properties, the metallic compounds and most of the other contacts weren't.", "properties": {"electron barrier": {"bar": "missed, with an error of 0.23 eV in a change of contact in spectra, against 0.20 for predicting no change, though it met the bar in devices and, over all the spectra, for a change of channel", "least_change_taken_as_resolved": "0.45 eV"}, "hole barrier": {"bar": "missed, with an error of 0.23 eV in a change of contact in spectra, against 0.20 for predicting no change, though it met the bar in devices and, over all the spectra, for a change of channel", "least_change_taken_as_resolved": "0.45 eV"}}, "failed": {"a barrier's change between two contacts, against spectra": "an error in a change of 0.23 eV, against a bar of 0.40 and 0.20 for predicting no change, though it beat that against devices"}}, "limits": "This is an ideal, clean and static contact to an undoped sheet, unlike a metal that is evaporated straight onto one. The free sheet's edges are moved rigidly, which leaves out the contact's screening of the gap and the mixing of their states. Barriers read from transistors can be far lower. Only pure Fe, Co and Ni have spin, and no charge density wave is looked for, though a contact's free top layer can relax into one. The sheet can shift one thin slab's work function by up to about 0.3 eV.", "caution": "Some of these results are doubtful; see the notes after them.", "definitions": "The electron barrier is the sheet's conduction edge less the Fermi level, and the hole barrier the Fermi level less its valence edge. The spacing is between the two facing planes of atoms. The work of separation parts the two without letting either relax.", "free_sheet": {"structure": "1T", "lattice_A": [3.816, 3.816], "ionisation_energy_eV": 6.482, "electron_affinity_eV": 5.047}, "values": {"electron_barrier_eV": 0.494, "hole_barrier_eV": 0.941, "work_function_of_slab_underside_eV": 4.681, "vacuum_level_change_on_adding_sheet_eV": 0.831, "rigid_work_of_separation_J_per_m2": 6.199, "spacing_between_outer_planes_A": 1.948}, "cells": [{"contact_thickness": "4 planes", "contact_strains": [0.0246, -0.0392], "area_A2": 75.67, "weight": 0.5, "values": {"electron_barrier_eV": 0.497, "hole_barrier_eV": 0.938, "work_function_of_slab_underside_eV": 4.673, "vacuum_level_change_on_adding_sheet_eV": 0.843, "rigid_work_of_separation_J_per_m2": 6.18, "spacing_between_outer_planes_A": 1.949}, "largest_force_eV_per_A": 0.016, "structure_from_learned_potential": {"cell_A": [[-7.632, 0.0, 0.0], [1.908, -9.915, 0.0], [0.0, 0.0, 27.526]], "symbols": ["Sn", "Se", "Se", "Sn", "Se", "Se", "Sn", "Se", "Se", "Sn", "Se", "Se", "Sn", "Se", "Se", "Sn", "Se", "Se", "Mo", "Mo", "Mo", "Mo", "Mo", "Mo", "Mo", "Mo", "Mo", "Mo", "Mo", "Mo", "Mo", "Mo", "Mo", "Mo", "Mo", "Mo", "Mo", "Mo", "Mo", "Mo", "Mo", "Mo", "Mo", "Mo", "Mo", "Mo", "Mo", "Mo", "Mo", "Mo", "Mo", "Mo", "Mo", "Mo", "Mo", "Mo", "Mo", "Mo", "Mo", "Mo", "Mo", "Mo"], "positions_A": [[-9.07, -8.23, 18.972], [-9.057, -6.021, 20.513], [-7.205, -6.914, 15.583], [-10.973, -4.996, 18.917], [-10.987, -2.76, 20.418], [-8.893, -4.083, 15.56], [-5.291, -8.271, 18.97], [-5.251, -6.052, 20.503], [-3.868, -7.397, 15.561], [-7.146, -4.96, 18.928], [-7.168, -2.714, 20.414], [-4.508, -3.496, 15.571], [-9.092, -1.608, 18.888], [-9.103, 0.539, 20.526], [-7.011, -1.224, 15.576], [-5.246, -1.606, 18.885], [-5.263, 0.563, 20.498], [-3.594, -0.026, 15.513], [-5.145, -1.715, 13.853], [-2.532, -0.922, 13.487], [0.008, 0.023, 13.54], [-5.438, -4.545, 13.535], [-2.807, -3.573, 13.668], [-0.189, -2.709, 13.662], [-5.567, -7.219, 13.7], [-2.917, -6.242, 13.564], [-0.344, -5.43, 13.668], [-3.139, -8.937, 13.664], [-0.561, -8.186, 13.645], [-6.418, -0.901, 11.399], [-3.816, 0.0, 11.399], [0.694, -9.013, 11.399], [-6.592, -3.605, 11.399], [-3.99, -2.704, 11.399], [-1.388, -1.803, 11.399], [0.867, -6.309, 11.399], [-4.163, -5.408, 11.399], [-1.561, -4.507, 11.399], [-4.337, -8.112, 11.399], [-1.735, -7.211, 11.399], [0.0, 0.0, 9.139], [-3.122, -9.013, 9.139], [-0.52, -8.112, 9.139], [-0.174, -2.704, 9.139], [-5.204, -1.803, 9.139], [-2.602, -0.901, 9.139], [-0.347, -5.408, 9.139], [-5.377, -4.507, 9.139], [-2.775, -3.605, 9.139], [-5.551, -7.211, 9.139], [-2.949, -6.309, 9.139], [0.694, -9.013, 7.0], [-4.337, -8.112, 7.0], [-1.735, -7.211, 7.0], [-1.388, -1.803, 7.0], [-6.418, -0.901, 7.0], [-3.816, 0.0, 7.0], [-1.561, -4.507, 7.0], [-6.592, -3.605, 7.0], [-3.99, -2.704, 7.0], [0.867, -6.309, 7.0], [-4.163, -5.408, 7.0]]}, "structure_after_dft": {"cell_A": [[-7.632, 0.0, 0.0], [1.908, -9.915, 0.0], [0.0, 0.0, 27.526]], "symbols": ["Sn", "Se", "Se", "Sn", "Se", "Se", "Sn", "Se", "Se", "Sn", "Se", "Se", "Sn", "Se", "Se", "Sn", "Se", "Se", "Mo", "Mo", "Mo", "Mo", "Mo", "Mo", "Mo", "Mo", "Mo", "Mo", "Mo", "Mo", "Mo", "Mo", "Mo", "Mo", "Mo", "Mo", "Mo", "Mo", "Mo", "Mo", "Mo", "Mo", "Mo", "Mo", "Mo", "Mo", "Mo", "Mo", "Mo", "Mo", "Mo", "Mo", "Mo", "Mo", "Mo", "Mo", "Mo", "Mo", "Mo", "Mo", "Mo", "Mo"], "positions_A": [[-9.064, -8.202, 18.812], [-9.005, -5.992, 20.354], [-7.189, -6.923, 15.608], [-10.938, -4.974, 18.769], [-10.98, -2.77, 20.326], [-8.888, -4.088, 15.592], [-5.302, -8.294, 18.802], [-5.235, -6.058, 20.317], [-3.867, -7.396, 15.612], [-7.113, -4.907, 18.756], [-7.164, -2.685, 20.282], [-4.508, -3.48, 15.618], [-9.117, -1.618, 18.748], [-9.114, 0.539, 20.379], [-7.027, -1.21, 15.614], [-5.216, -1.587, 18.772], [-5.254, 0.604, 20.358], [-3.582, -0.026, 15.55], [-5.167, -1.767, 13.824], [-2.556, -0.904, 13.505], [0.007, -0.011, 13.545], [-5.422, -4.528, 13.565], [-2.823, -3.57, 13.678], [-0.186, -2.713, 13.689], [-5.549, -7.239, 13.698], [-2.917, -6.244, 13.6], [-0.337, -5.44, 13.68], [-3.14, -8.906, 13.701], [-0.558, -8.191, 13.669], [-6.418, -0.901, 11.422], [-3.816, 0.0, 11.422], [0.694, -9.013, 11.422], [-6.592, -3.605, 11.422], [-3.99, -2.704, 11.422], [-1.388, -1.803, 11.422], [0.867, -6.309, 11.422], [-4.163, -5.408, 11.422], [-1.561, -4.507, 11.422], [-4.337, -8.112, 11.422], [-1.735, -7.211, 11.422], [0.0, 0.0, 9.186], [-3.122, -9.013, 9.186], [-0.52, -8.112, 9.186], [-0.174, -2.704, 9.186], [-5.204, -1.803, 9.186], [-2.602, -0.901, 9.186], [-0.347, -5.408, 9.186], [-5.377, -4.507, 9.186], [-2.775, -3.605, 9.186], [-5.551, -7.211, 9.186], [-2.949, -6.309, 9.186], [0.694, -9.013, 7.056], [-4.337, -8.112, 7.056], [-1.735, -7.211, 7.056], [-1.388, -1.803, 7.056], [-6.418, -0.901, 7.056], [-3.816, 0.0, 7.056], [-1.561, -4.507, 7.056], [-6.592, -3.605, 7.056], [-3.99, -2.704, 7.056], [0.867, -6.309, 7.056], [-4.163, -5.408, 7.056]]}}, {"contact_thickness": "5 planes", "contact_strains": [0.0246, -0.0392], "area_A2": 75.67, "weight": 0.5, "values": {"electron_barrier_eV": 0.491, "hole_barrier_eV": 0.944, "work_function_of_slab_underside_eV": 4.69, "vacuum_level_change_on_adding_sheet_eV": 0.819, "rigid_work_of_separation_J_per_m2": 6.218, "spacing_between_outer_planes_A": 1.947}, "largest_force_eV_per_A": 0.016, "structure_from_learned_potential": {"cell_A": [[-7.632, 0.0, 0.0], [1.908, -9.915, 0.0], [0.0, 0.0, 29.783]], "symbols": ["Sn", "Se", "Se", "Sn", "Se", "Se", "Sn", "Se", "Se", "Sn", "Se", "Se", "Sn", "Se", "Se", "Sn", "Se", "Se", "Mo", "Mo", "Mo", "Mo", "Mo", "Mo", "Mo", "Mo", "Mo", "Mo", "Mo", "Mo", "Mo", "Mo", "Mo", "Mo", "Mo", "Mo", "Mo", "Mo", "Mo", "Mo", "Mo", "Mo", "Mo", "Mo", "Mo", "Mo", "Mo", "Mo", "Mo", "Mo", "Mo", "Mo", "Mo", "Mo", "Mo", "Mo", "Mo", "Mo", "Mo", "Mo", "Mo", "Mo", "Mo", "Mo", "Mo", "Mo", "Mo", "Mo", "Mo", "Mo", "Mo", "Mo", "Mo"], "positions_A": [[-7.654, -13.062, 21.182], [-7.679, -10.81, 22.659], [-5.027, -11.604, 17.823], [-9.605, -9.702, 21.138], [-9.616, -7.561, 22.783], [-7.531, -9.336, 17.826], [-3.855, -13.098, 21.173], [-3.866, -10.858, 22.668], [-1.784, -12.201, 17.81], [-5.755, -9.699, 21.134], [-5.775, -7.536, 22.756], [-4.113, -8.136, 17.763], [-7.711, -6.452, 21.232], [-7.671, -4.233, 22.766], [-6.298, -5.6, 17.811], [-3.858, -6.413, 21.23], [-3.842, -4.202, 22.768], [-1.994, -5.108, 17.832], [-5.236, -1.772, 15.919], [-2.618, -0.908, 15.918], [0.056, 0.084, 16.102], [-5.344, -4.441, 15.817], [-2.772, -3.628, 15.918], [-0.233, -2.743, 15.79], [-5.566, -7.137, 15.916], [-2.988, -6.383, 15.898], [-0.36, -5.416, 15.949], [-3.052, -9.035, 15.739], [-0.516, -8.09, 15.791], [-6.418, -0.901, 13.643], [-3.816, 0.0, 13.643], [0.694, -9.013, 13.643], [-6.592, -3.605, 13.643], [-3.99, -2.704, 13.643], [-1.388, -1.803, 13.643], [0.867, -6.309, 13.643], [-4.163, -5.408, 13.643], [-1.561, -4.507, 13.643], [-4.337, -8.112, 13.643], [-1.735, -7.211, 13.643], [0.0, 0.0, 11.398], [-3.122, -9.013, 11.398], [-0.52, -8.112, 11.398], [-0.174, -2.704, 11.398], [-5.204, -1.803, 11.398], [-2.602, -0.901, 11.398], [-0.347, -5.408, 11.398], [-5.377, -4.507, 11.398], [-2.775, -3.605, 11.398], [-5.551, -7.211, 11.398], [-2.949, -6.309, 11.398], [0.694, -9.013, 9.136], [-4.337, -8.112, 9.136], [-1.735, -7.211, 9.136], [-1.388, -1.803, 9.136], [-6.418, -0.901, 9.136], [-3.816, 0.0, 9.136], [-1.561, -4.507, 9.136], [-6.592, -3.605, 9.136], [-3.99, -2.704, 9.136], [0.867, -6.309, 9.136], [-4.163, -5.408, 9.136], [-0.52, -8.112, 7.0], [-5.551, -7.211, 7.0], [-2.949, -6.309, 7.0], [-2.602, -0.901, 7.0], [0.0, 0.0, 7.0], [-3.122, -9.013, 7.0], [-2.775, -3.605, 7.0], [-0.174, -2.704, 7.0], [-5.204, -1.803, 7.0], [-0.347, -5.408, 7.0], [-5.377, -4.507, 7.0]]}, "structure_after_dft": {"cell_A": [[-7.632, 0.0, 0.0], [1.908, -9.915, 0.0], [0.0, 0.0, 29.783]], "symbols": ["Sn", "Se", "Se", "Sn", "Se", "Se", "Sn", "Se", "Se", "Sn", "Se", "Se", "Sn", "Se", "Se", "Sn", "Se", "Se", "Mo", "Mo", "Mo", "Mo", "Mo", "Mo", "Mo", "Mo", "Mo", "Mo", "Mo", "Mo", "Mo", "Mo", "Mo", "Mo", "Mo", "Mo", "Mo", "Mo", "Mo", "Mo", "Mo", "Mo", "Mo", "Mo", "Mo", "Mo", "Mo", "Mo", "Mo", "Mo", "Mo", "Mo", "Mo", "Mo", "Mo", "Mo", "Mo", "Mo", "Mo", "Mo", "Mo", "Mo", "Mo", "Mo", "Mo", "Mo", "Mo", "Mo", "Mo", "Mo", "Mo", "Mo", "Mo"], "positions_A": [[-7.628, -13.013, 20.99], [-7.683, -10.79, 22.513], [-5.024, -11.596, 17.857], [-9.634, -9.724, 20.977], [-9.634, -7.57, 22.612], [-7.545, -9.314, 17.848], [-3.824, -13.084, 21.0], [-3.867, -10.878, 22.552], [-1.768, -12.193, 17.827], [-5.736, -9.691, 21.002], [-5.772, -7.501, 22.59], [-4.095, -8.139, 17.789], [-7.73, -6.484, 21.036], [-7.66, -4.25, 22.554], [-6.294, -5.592, 17.854], [-3.857, -6.392, 21.045], [-3.797, -4.183, 22.587], [-1.99, -5.111, 17.843], [-5.251, -1.775, 15.917], [-2.614, -0.906, 15.933], [0.041, 0.033, 16.073], [-5.349, -4.453, 15.834], [-2.769, -3.635, 15.912], [-0.22, -2.723, 15.803], [-5.573, -7.109, 15.945], [-2.987, -6.388, 15.909], [-0.345, -5.43, 15.942], [-3.077, -9.013, 15.741], [-0.509, -8.119, 15.774], [-6.418, -0.901, 13.659], [-3.816, 0.0, 13.659], [0.694, -9.013, 13.659], [-6.592, -3.605, 13.659], [-3.99, -2.704, 13.659], [-1.388, -1.803, 13.659], [0.867, -6.309, 13.659], [-4.163, -5.408, 13.659], [-1.561, -4.507, 13.659], [-4.337, -8.112, 13.659], [-1.735, -7.211, 13.659], [0.0, 0.0, 11.434], [-3.122, -9.013, 11.434], [-0.52, -8.112, 11.434], [-0.174, -2.704, 11.434], [-5.204, -1.803, 11.434], [-2.602, -0.901, 11.434], [-0.347, -5.408, 11.434], [-5.377, -4.507, 11.434], [-2.775, -3.605, 11.434], [-5.551, -7.211, 11.434], [-2.949, -6.309, 11.434], [0.694, -9.013, 9.19], [-4.337, -8.112, 9.19], [-1.735, -7.211, 9.19], [-1.388, -1.803, 9.19], [-6.418, -0.901, 9.19], [-3.816, 0.0, 9.19], [-1.561, -4.507, 9.19], [-6.592, -3.605, 9.19], [-3.99, -2.704, 9.19], [0.867, -6.309, 9.19], [-4.163, -5.408, 9.19], [-0.52, -8.112, 7.062], [-5.551, -7.211, 7.062], [-2.949, -6.309, 7.062], [-2.602, -0.901, 7.062], [0.0, 0.0, 7.062], [-3.122, -9.013, 7.062], [-2.775, -3.605, 7.062], [-0.174, -2.704, 7.062], [-5.204, -1.803, 7.062], [-0.347, -5.408, 7.062], [-5.377, -4.507, 7.062]]}}], "notes_on_the_results": {"notes": ["a bond in the sheet has changed by over 10%, so the barriers only say where the free sheet's edges would lie"]}, "run_times": ["starting structure from the learned potential PET-MAD, 2 runs (62 to 73 atoms): 62 to 78 s each on 16 vCPUs (AMD EPYC).", "r²SCAN+rVV10 relaxation in our DFT code, 2 runs (62 to 73 atoms): 403 to 521 s each on 16 vCPUs (AMD EPYC).", "r²SCAN+rVV10 single point in our DFT code (62 atoms): 319 s on 16 vCPUs (Intel Xeon).", "r²SCAN+rVV10 single points on the whole and its two parts in our DFT code, 2 runs (62 to 73 atoms): 212 to 237 s each on 16 vCPUs (AMD EPYC, Intel Xeon).", "r²SCAN+rVV10 single point in our DFT code (73 atoms): 97 s on 60 vCPUs (AMD EPYC)."]}